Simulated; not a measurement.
{"series": "Selective deposition: a molecule's loss from a layer of BuNH₂ [butylamine] on each surface, by H₂O [water]", "what_changes": "the surface", "about": "These values are gathered from the members' own records, and the series may have further members that aren't given here. A pair of members is compared in the methods that have both. The methods disagree on it if two put it in opposite orders, each by more than any stated margin, and it's otherwise too close to tell if one is within that margin. Signs are counted likewise. A percentage is null where the mean size is within the margin. Agreement between methods doesn't show that they're right.", "quantities": [{"quantity": "the energy of the fastest reaction's top, from the reactants, in eV", "methods_and_checks": ["Each member is the first loss from one small, full layer, of a molecule from its better-held half (or of the nearest pairs, for a disulfide). A molecule's going back as it came is left out of the losses by heat. Which sorts were searched depends on what lies near those molecules, such as a proton of the face's, so a difference between members may be their packings' doing. A lower path, or another reaction altogether, may exist. Plane-wave PAW DFT on slabs in the DFT code. Learned potentials proposed the structures, r²SCAN+rVV10 converged them, and any other method is a single point on those. Energies have no zero-point terms. The fastest of the searched reactions is taken for each member, by transition-state theory at 250 °C and 10 Pa, so its sort can change along the series. No rate can exceed the gas's collisions with a site. A star marks what is bound to the surface, and an amorphous face is one small patch, whose sites may not be typical. A product can fall back until its by-product leaves, or until a further step uses it up, which is assumed to take a second. An H atom that splits off an arriving molecule on a metal is assumed not to return. This method's transition states missed our check against measurements: r²SCAN+rVV10 put 18 of 19, mostly of small molecules on silicon and metals, lower against the gas than experiments do, and was off by 0.38 eV on average (76% of their mean size, or 3.7 decades in a rate at 250 °C), and rev-vdW-DF2 by 0.30 eV (59%). A second check judged r²SCAN+rVV10's mean errors by pass marks that we fixed beforehand. Its measurements are mostly of small molecules, and its desorptions mostly of weakly bound ones, near 200 K. The 55 free-energy barriers to desorption from metals were 22% off, mostly too high, which passes, but is no better than guessing one value for all (rev-vdW-DF2 was 30% off, mostly too low, and misses). Without Au and Ag r²SCAN+rVV10's error is 32%, which would miss. The 31 on bare oxides and graphite were 18% off, which passes (rev-vdW-DF2 was 29% off, and misses). The 20 prefactors of desorption were 1.5 decades off, mostly too high, which only just passes, but is no better than guessing one value for all. The 16 free-energy barriers to a first reaction on metals were 26% off, mostly too low, which misses (rev-vdW-DF2 was 26% off, mostly too low, and misses). The 14 free-energy barriers to a layer's decomposition on metals were 51% off, mostly too high, which misses, and is no better than guessing one value for all (rev-vdW-DF2 was 50% off, and misses). The worst was four times too high, in a perfect layer that left its fragments no free site, and 3 more layers gave no value. The 10 chances that a precursor reacts at a collision were 4.2 decades off, too high in 8, which misses, and is no better than guessing one value for all (rev-vdW-DF2 was 4.0 decades off, too high in 8, and misses). About half of those references are our estimates from the dose that saturates a face, whereas the calculation is for its best site. The 12 chances that H₂ or CH₄ reacts at a collision with a metal were 1.6 decades off, too high in 12, which passes (rev-vdW-DF2 was 1.0 decades off, too high in 10, and passes). The 43 full layers' densities were 27% off, which misses. On metals the outcome was right for 42 of 43 molecules that react on heating, and 18 of 27 that leave whole, which misses. Another 5 of its slowest cases hadn't ended. No rate was checked for a precursor of Mo, Ru or Hf, on a native oxide, or for any precursor on a layer. These are calculated steps on ideal slabs, and no forecast of whether or where a film grows, even where the methods agree. A rule that we built on such steps called 22 of 50 published cases of selective deposition rightly (44%), where always saying “no selectivity” gets 25."], "members": [{"member": "amorphous HfO₂ with 6.7 OH per nm²", "note": "C₄H₁₀N* + H₂O → BuNH₂ + OH*. Another proposed path, which might be lower, came to nothing in DFT. A stretch of its way has no located saddle, and a higher one may lie there. Its top has no imaginary vibration among the atoms that were moved, so it's very flat, or needs more of the face to move. Where a top has no imaginary vibration, its softest one is taken as the reaction's. ", "r²SCAN+rVV10": 0.1, "rev-vdW-DF2": 0.17, "optB88-vdW": 0.16, "HSE06-D3(BJ)": 0.21, "ωB97M-V": 0.26}, {"member": "bare Cu(111)", "note": "C₄H₁₀N* + H₂O → BuNH₂ + OH*. Its top has no imaginary vibration among the atoms that were moved, so it's very flat, or needs more of the face to move. Where a top has no imaginary vibration, its softest one is taken as the reaction's. Its cell is the wider one.", "r²SCAN+rVV10": 0.23, "rev-vdW-DF2": 0.36, "optB88-vdW": 0.32}, {"member": "bare Ru(0001)", "note": "C₄H₁₀N* + H₂O → BuNH₂ + OH*. A stretch of its way has no located saddle, and a higher one may lie there. In r²SCAN+rVV10 its products lie 0.20 eV above that top, which can matter more to its rate. Its cell is the wider one. The layer is crowded, in that its weakest molecule gains 0.6 eV less than a lone one in r²SCAN+rVV10. Any one molecule's loss can relieve that, so a fast loss may only thin the layer.", "r²SCAN+rVV10": 0.15, "rev-vdW-DF2": 0.27, "optB88-vdW": 0.28}, {"member": "bare W(110)", "note": "C₄H₁₀N* + H₂O → BuNH₂ + OH*. Its cell is the wider one. The layer is crowded, in that its weakest molecule gains 0.7 eV less than a lone one in r²SCAN+rVV10. Any one molecule's loss can relieve that, so a fast loss may only thin the layer.", "r²SCAN+rVV10": 0.48, "rev-vdW-DF2": 0.59, "optB88-vdW": 0.52}], "agreement": {"margin": 0.03, "all methods": {"on_each_member's_sign": {"agree": 4, "disagree": 0}, "on_each_pair's_order": {"agree": 6, "disagree": 0}}, "rev-vdW-DF2 against r²SCAN+rVV10": {"on_each_member's_sign": {"agree": 4, "disagree": 0}, "on_each_pair's_order": {"agree": 6, "disagree": 0}, "mean_difference": 0.107, "mean_absolute_difference_as_percent_of_the_mean_size": 44.8, "mean_absolute_difference_in_changes_between_members_as_percent_of_their_mean_size": 15.6}, "optB88-vdW against r²SCAN+rVV10": {"on_each_member's_sign": {"agree": 4, "disagree": 0}, "on_each_pair's_order": {"agree": 6, "disagree": 0}, "mean_difference": 0.08, "mean_absolute_difference_as_percent_of_the_mean_size": 33.3, "mean_absolute_difference_in_changes_between_members_as_percent_of_their_mean_size": 24.6}}}, {"quantity": "the fastest reaction's barrier from the bound molecule, in eV", "methods_and_checks": ["Each member is the first loss from one small, full layer, of a molecule from its better-held half (or of the nearest pairs, for a disulfide). A molecule's going back as it came is left out of the losses by heat. Which sorts were searched depends on what lies near those molecules, such as a proton of the face's, so a difference between members may be their packings' doing. A lower path, or another reaction altogether, may exist. Plane-wave PAW DFT on slabs in the DFT code. Learned potentials proposed the structures, r²SCAN+rVV10 converged them, and any other method is a single point on those. Energies have no zero-point terms. The fastest of the searched reactions is taken for each member, by transition-state theory at 250 °C and 10 Pa, so its sort can change along the series. No rate can exceed the gas's collisions with a site. A star marks what is bound to the surface, and an amorphous face is one small patch, whose sites may not be typical. A product can fall back until its by-product leaves, or until a further step uses it up, which is assumed to take a second. An H atom that splits off an arriving molecule on a metal is assumed not to return. This method's transition states missed our check against measurements: r²SCAN+rVV10 put 18 of 19, mostly of small molecules on silicon and metals, lower against the gas than experiments do, and was off by 0.38 eV on average (76% of their mean size, or 3.7 decades in a rate at 250 °C), and rev-vdW-DF2 by 0.30 eV (59%). A second check judged r²SCAN+rVV10's mean errors by pass marks that we fixed beforehand. Its measurements are mostly of small molecules, and its desorptions mostly of weakly bound ones, near 200 K. The 55 free-energy barriers to desorption from metals were 22% off, mostly too high, which passes, but is no better than guessing one value for all (rev-vdW-DF2 was 30% off, mostly too low, and misses). Without Au and Ag r²SCAN+rVV10's error is 32%, which would miss. The 31 on bare oxides and graphite were 18% off, which passes (rev-vdW-DF2 was 29% off, and misses). The 20 prefactors of desorption were 1.5 decades off, mostly too high, which only just passes, but is no better than guessing one value for all. The 16 free-energy barriers to a first reaction on metals were 26% off, mostly too low, which misses (rev-vdW-DF2 was 26% off, mostly too low, and misses). The 14 free-energy barriers to a layer's decomposition on metals were 51% off, mostly too high, which misses, and is no better than guessing one value for all (rev-vdW-DF2 was 50% off, and misses). The worst was four times too high, in a perfect layer that left its fragments no free site, and 3 more layers gave no value. The 10 chances that a precursor reacts at a collision were 4.2 decades off, too high in 8, which misses, and is no better than guessing one value for all (rev-vdW-DF2 was 4.0 decades off, too high in 8, and misses). About half of those references are our estimates from the dose that saturates a face, whereas the calculation is for its best site. The 12 chances that H₂ or CH₄ reacts at a collision with a metal were 1.6 decades off, too high in 12, which passes (rev-vdW-DF2 was 1.0 decades off, too high in 10, and passes). The 43 full layers' densities were 27% off, which misses. On metals the outcome was right for 42 of 43 molecules that react on heating, and 18 of 27 that leave whole, which misses. Another 5 of its slowest cases hadn't ended. No rate was checked for a precursor of Mo, Ru or Hf, on a native oxide, or for any precursor on a layer. These are calculated steps on ideal slabs, and no forecast of whether or where a film grows, even where the methods agree. A rule that we built on such steps called 22 of 50 published cases of selective deposition rightly (44%), where always saying “no selectivity” gets 25."], "members": [{"member": "amorphous HfO₂ with 6.7 OH per nm²", "note": "C₄H₁₀N* + H₂O → BuNH₂ + OH*. Another proposed path, which might be lower, came to nothing in DFT. A stretch of its way has no located saddle, and a higher one may lie there. Its top has no imaginary vibration among the atoms that were moved, so it's very flat, or needs more of the face to move. Where a top has no imaginary vibration, its softest one is taken as the reaction's. ", "r²SCAN+rVV10": 0.97, "rev-vdW-DF2": 0.92, "optB88-vdW": 0.96, "HSE06-D3(BJ)": 1.0, "ωB97M-V": 0.99}, {"member": "bare Ru(0001)", "note": "C₄H₁₀N* + H₂O → BuNH₂ + OH*. A stretch of its way has no located saddle, and a higher one may lie there. In r²SCAN+rVV10 its products lie 0.20 eV above that top, which can matter more to its rate. Its cell is the wider one. The layer is crowded, in that its weakest molecule gains 0.6 eV less than a lone one in r²SCAN+rVV10. Any one molecule's loss can relieve that, so a fast loss may only thin the layer.", "r²SCAN+rVV10": 0.81, "rev-vdW-DF2": 0.86, "optB88-vdW": 0.93}, {"member": "bare W(110)", "note": "C₄H₁₀N* + H₂O → BuNH₂ + OH*. Its cell is the wider one. The layer is crowded, in that its weakest molecule gains 0.7 eV less than a lone one in r²SCAN+rVV10. Any one molecule's loss can relieve that, so a fast loss may only thin the layer.", "r²SCAN+rVV10": 0.59, "rev-vdW-DF2": 0.69, "optB88-vdW": 0.66}], "agreement": {"margin": 0.03, "all methods": {"on_each_member's_sign": {"agree": 3, "disagree": 0}, "on_each_pair's_order": {"agree": 2, "disagree": 0, "too_close_to_tell": 1}}, "rev-vdW-DF2 against r²SCAN+rVV10": {"on_each_member's_sign": {"agree": 3, "disagree": 0}, "on_each_pair's_order": {"agree": 3, "disagree": 0}, "mean_difference": 0.0333, "mean_absolute_difference_as_percent_of_the_mean_size": 8.4, "mean_absolute_difference_in_changes_between_members_as_percent_of_their_mean_size": 39.5}, "optB88-vdW against r²SCAN+rVV10": {"on_each_member's_sign": {"agree": 3, "disagree": 0}, "on_each_pair's_order": {"agree": 2, "disagree": 0, "too_close_to_tell": 1}, "mean_difference": 0.06, "mean_absolute_difference_as_percent_of_the_mean_size": 8.4, "mean_absolute_difference_in_changes_between_members_as_percent_of_their_mean_size": 34.2}}}, {"quantity": "the fastest reaction's effective free-energy barrier G at 250 °C and 10 Pa, in eV, such that its rate for a site is (kT/h) exp(−G/kT)", "methods_and_checks": ["Each member is the first loss from one small, full layer, of a molecule from its better-held half (or of the nearest pairs, for a disulfide). A molecule's going back as it came is left out of the losses by heat. Which sorts were searched depends on what lies near those molecules, such as a proton of the face's, so a difference between members may be their packings' doing. A lower path, or another reaction altogether, may exist. Plane-wave PAW DFT on slabs in the DFT code. Learned potentials proposed the structures, r²SCAN+rVV10 converged them, and any other method is a single point on those. Energies have no zero-point terms. The fastest of the searched reactions is taken for each member, by transition-state theory at 250 °C and 10 Pa, so its sort can change along the series. No rate can exceed the gas's collisions with a site. A star marks what is bound to the surface, and an amorphous face is one small patch, whose sites may not be typical. A product can fall back until its by-product leaves, or until a further step uses it up, which is assumed to take a second. An H atom that splits off an arriving molecule on a metal is assumed not to return. This method's transition states missed our check against measurements: r²SCAN+rVV10 put 18 of 19, mostly of small molecules on silicon and metals, lower against the gas than experiments do, and was off by 0.38 eV on average (76% of their mean size, or 3.7 decades in a rate at 250 °C), and rev-vdW-DF2 by 0.30 eV (59%). A second check judged r²SCAN+rVV10's mean errors by pass marks that we fixed beforehand. Its measurements are mostly of small molecules, and its desorptions mostly of weakly bound ones, near 200 K. The 55 free-energy barriers to desorption from metals were 22% off, mostly too high, which passes, but is no better than guessing one value for all (rev-vdW-DF2 was 30% off, mostly too low, and misses). Without Au and Ag r²SCAN+rVV10's error is 32%, which would miss. The 31 on bare oxides and graphite were 18% off, which passes (rev-vdW-DF2 was 29% off, and misses). The 20 prefactors of desorption were 1.5 decades off, mostly too high, which only just passes, but is no better than guessing one value for all. The 16 free-energy barriers to a first reaction on metals were 26% off, mostly too low, which misses (rev-vdW-DF2 was 26% off, mostly too low, and misses). The 14 free-energy barriers to a layer's decomposition on metals were 51% off, mostly too high, which misses, and is no better than guessing one value for all (rev-vdW-DF2 was 50% off, and misses). The worst was four times too high, in a perfect layer that left its fragments no free site, and 3 more layers gave no value. The 10 chances that a precursor reacts at a collision were 4.2 decades off, too high in 8, which misses, and is no better than guessing one value for all (rev-vdW-DF2 was 4.0 decades off, too high in 8, and misses). About half of those references are our estimates from the dose that saturates a face, whereas the calculation is for its best site. The 12 chances that H₂ or CH₄ reacts at a collision with a metal were 1.6 decades off, too high in 12, which passes (rev-vdW-DF2 was 1.0 decades off, too high in 10, and passes). The 43 full layers' densities were 27% off, which misses. On metals the outcome was right for 42 of 43 molecules that react on heating, and 18 of 27 that leave whole, which misses. Another 5 of its slowest cases hadn't ended. No rate was checked for a precursor of Mo, Ru or Hf, on a native oxide, or for any precursor on a layer. These are calculated steps on ideal slabs, and no forecast of whether or where a film grows, even where the methods agree. A rule that we built on such steps called 22 of 50 published cases of selective deposition rightly (44%), where always saying “no selectivity” gets 25."], "members": [{"member": "amorphous HfO₂ with 6.7 OH per nm²", "note": "C₄H₁₀N* + H₂O → BuNH₂ + OH*. Another proposed path, which might be lower, came to nothing in DFT. A stretch of its way has no located saddle, and a higher one may lie there. Its top has no imaginary vibration among the atoms that were moved, so it's very flat, or needs more of the face to move. Where a top has no imaginary vibration, its softest one is taken as the reaction's. In r²SCAN+rVV10 that rate is 10^-1.0 s⁻¹. ", "r²SCAN+rVV10": 1.46, "rev-vdW-DF2": 1.53, "optB88-vdW": 1.52, "HSE06-D3(BJ)": 1.57, "ωB97M-V": 1.61}, {"member": "bare Cu(111)", "note": "C₄H₁₀N* + H₂O → BuNH₂ + OH*. Its top has no imaginary vibration among the atoms that were moved, so it's very flat, or needs more of the face to move. Where a top has no imaginary vibration, its softest one is taken as the reaction's. In r²SCAN+rVV10 that rate is 10^-2.4 s⁻¹. Its cell is the wider one.", "r²SCAN+rVV10": 1.6, "rev-vdW-DF2": 1.73, "optB88-vdW": 1.69}, {"member": "bare Ru(0001)", "note": "C₄H₁₀N* + H₂O → BuNH₂ + OH*. A stretch of its way has no located saddle, and a higher one may lie there. In r²SCAN+rVV10 its products lie 0.20 eV above that top, which can matter more to its rate. In r²SCAN+rVV10 that rate is 10^-0.3 s⁻¹. Its cell is the wider one. The layer is crowded, in that its weakest molecule gains 0.6 eV less than a lone one in r²SCAN+rVV10. Any one molecule's loss can relieve that, so a fast loss may only thin the layer.", "r²SCAN+rVV10": 1.39, "rev-vdW-DF2": 1.51, "optB88-vdW": 1.51}, {"member": "bare W(110)", "note": "C₄H₁₀N* + H₂O → BuNH₂ + OH*. In r²SCAN+rVV10 that rate is 10^-3.6 s⁻¹. Its cell is the wider one. The layer is crowded, in that its weakest molecule gains 0.7 eV less than a lone one in r²SCAN+rVV10. Any one molecule's loss can relieve that, so a fast loss may only thin the layer.", "r²SCAN+rVV10": 1.73, "rev-vdW-DF2": 1.84, "optB88-vdW": 1.78}], "agreement": {"margin": 0.05, "all methods": {"on_each_member's_sign": {"agree": 4, "disagree": 0}, "on_each_pair's_order": {"agree": 5, "disagree": 0, "too_close_to_tell": 1}}, "rev-vdW-DF2 against r²SCAN+rVV10": {"on_each_member's_sign": {"agree": 4, "disagree": 0}, "on_each_pair's_order": {"agree": 5, "disagree": 0, "too_close_to_tell": 1}, "mean_difference": 0.108, "mean_absolute_difference_as_percent_of_the_mean_size": 7.0, "mean_absolute_difference_in_changes_between_members_as_percent_of_their_mean_size": 16.4}, "optB88-vdW against r²SCAN+rVV10": {"on_each_member's_sign": {"agree": 4, "disagree": 0}, "on_each_pair's_order": {"agree": 5, "disagree": 0, "too_close_to_tell": 1}, "mean_difference": 0.08, "mean_absolute_difference_as_percent_of_the_mean_size": 5.2, "mean_absolute_difference_in_changes_between_members_as_percent_of_their_mean_size": 20.7}}}]}